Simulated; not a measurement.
{"formula": "Ga2SeS", "space_group": "P-3m1", "property": "band gap", "method": {"name": "HSE06, without phonons or spin–orbit coupling, but for the values that name the coupling", "program": "dft", "known_error": "In our tests on 150 semiconductors to which it gave 1 to 4 eV, HSE06 missed the measured gap by 0.3 eV on average, and was up to about 1 eV too narrow in ionic ones."}, "structure": {"cell": {"a": 3.668, "c": 15.828}, "sites": [["Ga", "2d", "1/3", "2/3", 0.1655], ["Ga", "2d", "1/3", "2/3", 0.3193], ["Se", "2d", "1/3", "2/3", 0.6051], ["S", "2d", "1/3", "2/3", 0.8996]], "relaxed_in": "r²SCAN+rVV10", "starting_structure": "a calculated one from the Materials Project"}, "values": {"band_gap_eV": 2.14, "gap_type": "indirect", "valence_top_at": "Γ", "conduction_bottom_at": "M", "least_direct_gap_eV": 2.26, "least_direct_gap_at": "Γ", "band_gap_with_spin_orbit_eV": 2.12}, "ground_state": {"method": "r²SCAN+rVV10", "program": "dft", "energy_above_hull_meV_per_atom": 11, "band_gap_eV": 1.7, "magnetic_order": "none"}, "notes_on_the_results": {"notes": ["The gap with spin–orbit coupling is HSE06's, less the 0.02 eV that the coupling takes from the gap in r²SCAN on this structure."]}, "run_times": {"this_property": ["HSE06 single point (8 atoms, 72 k-points): 15 s on 16 vCPUs (AMD EPYC).", "r²SCAN single point, 2 runs (8 atoms): 6 s (72 k-points) and 9 s (300 k-points) on 4 vCPUs (AMD EPYC).", "r²SCAN single point with band energies, 2 runs (8 atoms, 72 k-points): 6 s (bands at 8 k-points) and 9 s (bands at 38 k-points) on 4 vCPUs (AMD EPYC).", "r²SCAN+SOC single point with band energies (8 atoms, 72 k-points, with a search for the band edges over many further k-points): 7 s on 16 vCPUs (AMD EPYC).", "Together these used 7.9 vCPU-minutes.", "Of these, the runs added for a study of the band edges with spin–orbit coupling (methods run: r²SCAN, r²SCAN+SOC) used 3.9 vCPU-minutes.", "A calculation may also rest on runs that weren't added for it."]}}